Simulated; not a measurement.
{"formula": "C12H8MnN10", "space_group": "P-1", "property": "effective masses", "method": {"name": "r²SCAN+rVV10 without spin–orbit coupling or phonons, as the bare bands' conductivity masses, averaged over each edge's carriers at 300 K", "program": "The DFT code and BoltzTraP2 26.3.1", "known_error": "We have no test on magnets or on bands as narrow as its electrons' and holes', whose masses depend strongly on the functional, and whose real carriers often hop as small polarons."}, "notes": ["A carrier's mass is the harmonic mean over directions.", "The distance to the next band is the least at one k-point, among the states within 0.1 eV of the edge.", "The moments are held in their order, which a real crystal may have lost at 300 K. Another order, even of nearly the same energy, can halve or double a heavy mass.", "Values are capped at 50 mₑ. A heavier mass is only rough, and the interpolation's noise can make it far too light.", "The remaining notes are on the crystal's structure and ground state.", "Without a U, the gap in r²SCAN+rVV10 of a compound with moments on an open d shell can be several times too narrow.", "r²SCAN+rVV10 can choose the wrong magnetic order, or give one to a crystal that really has none."], "caution": "Some of these results are doubtful; see the notes after them.", "values": {"electron_mass_mₑ": 6.0, "electron_masses_by_direction_mₑ": {"along c": 2.8, "normal to the bc plane": 8.6, "normal to the ac plane": 31}, "electron_density_of_states_mass_mₑ": 4.5, "effective_density_of_conduction_states_at_300_K_per_cm3": 2.4e+20, "distance_to_the_next_conduction_band_of_its_spin_eV": 0.05, "hole_mass_mₑ": 41, "hole_masses_by_direction_mₑ": {"along a": 15, "along b": "over 50", "normal to the ab plane": "over 50"}, "hole_density_of_states_mass_mₑ": 12, "effective_density_of_valence_states_at_300_K_per_cm3": 1.1e+21, "distance_to_the_next_valence_band_of_its_spin_eV": 0.34}, "structure": {"cell": {"a": 6.256, "b": 7.236, "c": 8.351, "alpha": 86.47, "beta": 68.04, "gamma": 88.79}, "sites": [["Mn", "1a", 0, 0, 0], ["C", "2i", 0.0839, 0.7362, 0.5376], ["C", "2i", 0.1158, 0.2818, 0.4974], ["C", "2i", 0.2373, 0.8937, 0.2628], ["C", "2i", 0.2685, 0.826, 0.4123], ["C", "2i", 0.3015, 0.3707, 0.9254], ["C", "2i", 0.3462, 0.6806, 0.85], ["N", "2i", 0.0406, 0.8742, 0.2389], ["N", "2i", 0.1377, 0.2152, 0.642], ["N", "2i", 0.2169, 0.2329, 1.0017], ["N", "2i", 0.3022, 0.8391, 0.8501], ["N", "2i", 0.415, 0.5115, 0.8333], ["H", "2i", 0.0892, 0.6818, 0.6597], ["H", "2i", 0.2656, 0.3543, 0.4057], ["H", "2i", 0.3725, 0.9685, 0.1591], ["H", "2i", 0.4329, 0.8446, 0.4252]], "relaxed_in": "r²SCAN+rVV10", "starting_structure": "a measured one from the Crystallography Open Database"}, "ground_state": {"method": "r²SCAN+rVV10", "program": "dft", "energy_above_hull_meV_per_atom": 323, "magnetic_order": "antiferromagnetic"}, "notes_on_the_results": {"notes": ["Holes: 15.0 mₑ along a, 190 along b and 1300 normal to the ab plane, with a harmonic mean of 41.1. Their density-of-states mass, with all bands and valleys, is 12.4 mₑ. At the edge's own wavevector, the next band of its spin lies 0.41 eV lower. Among the states within 0.1 eV of the edge, that vertical distance falls to about 0.34 eV.", "The gap of these bands, 1.47 eV, is well under HSE06's, 3.07, so their edges may be other states than the real ones, or have other shapes.", "The magnetic cell is twice as large as the crystal's primitive cell. That folds the bands, so the next band can be the same one, brought from another wavevector.", "The remaining notes are on the crystal's structure and ground state.", "The crystal's relaxation moved far from the starting structure.", "Its volume ends 10% smaller and its cell's c ends 8% shorter than in the measured structure from which it began. The calculation leaves out thermal and zero-point expansion."]}, "run_times": {"this_property": ["r²SCAN+rVV10 single point with band energies, 4 runs (62 atoms, 72 k-points, spin-polarised): from 57 s (bands at 51 k-points) to 3.3 min (bands at 252 k-points) on 16 vCPUs (AMD EPYC), summing to 9.8 min.", "BoltzTraP2, band interpolation and Boltzmann transport (62 atoms, 12 bands, 263 irreducible k-points): 5 s on 4 vCPUs (AMD EPYC).", "Together these used 2.6 vCPU-hours."]}}